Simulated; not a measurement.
{"material": "amorphous Si₅₉C₄₁ at 2.474 g/cm³", "nominal_atomic_percent": {"C": 41.0, "Si": 59.0}, "how_its_cells_were_made": "Learned potentials (NEPs) cooled 6 melts of about 100 atoms (starting temperature 3300 to 3500 K) at 29 to 480 K/ps, at the stated density. Of several coolings of each, the amorphous one of lowest energy was annealed by the learned potential PET-MAD. The amorphous ones were 5 from the NEP fitted to PBEsol. VASP, in r²SCAN+rVV10 without spin, then relaxed each glass's atoms at 0 K. Springs hindered gas molecules from forming while it was hot. The density is an input. So fast a quench leaves far more dangling bonds than a real film has, and the composition may really crystallise or unmix.", "remarks": ["Some of these results are doubtful; see the notes after them."], "cell": "Number 1 of 5. One cell's values scatter about the glass's.", "atoms_in_the_cell": {"C": 41, "Si": 59}, "structure": {"method": "A learned potential's quench, last relaxed in r²SCAN+rVV10 by our DFT code.", "cubic_cell_side_angstrom": 11.3, "positions_angstrom": {"C": [[4.58, 3.44, 5.72], [0.15, 11.01, 10.37], [10.96, 9.14, 8.45], [10.4, 7.33, 2.6], [4.05, 6.44, 5.44], [10.11, 8.26, 5.67], [9.06, 5.38, 5.26], [0.43, 6.23, 9.5], [6.01, 10.9, 4.77], [9.98, 8.02, 10.9], [4.76, 3.35, 0.25], [1.83, 2.78, 4.89], [4.74, 2.28, 3.27], [7.39, 2.62, 5.08], [6.5, 4.99, 7.0], [3.42, 4.8, 3.02], [9.92, 1.92, 1.0], [8.87, 0.11, 5.82], [11.25, 1.03, 7.45], [9.55, 10.25, 1.45], [9.77, 5.01, 0.21], [6.84, 7.73, 5.78], [6.28, 5.17, 3.88], [0.63, 3.62, 2.27], [8.02, 0.78, 2.82], [7.9, 9.05, 3.21], [8.84, 6.67, 8.01], [5.27, 7.97, 3.1], [8.91, 3.08, 7.47], [3.32, 5.14, 8.08], [3.06, 0.13, 4.32], [4.15, 9.45, 6.71], [10.47, 2.8, 4.93], [7.64, 6.6, 1.39], [1.71, 7.5, 7.05], [8.68, 3.84, 2.63], [0.27, 4.47, 7.26], [0.85, 5.73, 4.6], [11.06, 2.88, 9.75], [6.24, 9.65, 1.12], [2.22, 8.55, 4.34]], "Si": [[7.87, 10.53, 7.32], [9.13, 2.59, 9.28], [2.49, 1.23, 5.72], [8.14, 4.42, 10.45], [0.47, 2.25, 3.69], [3.01, 8.6, 8.09], [2.22, 6.99, 5.29], [0.29, 8.7, 6.79], [3.44, 3.36, 4.31], [4.54, 5.04, 6.61], [4.71, 0.33, 3.52], [7.06, 3.12, 6.91], [7.18, 5.82, 8.61], [5.5, 10.89, 6.6], [2.92, 9.85, 5.31], [7.28, 5.07, 2.28], [7.54, 0.76, 4.63], [4.67, 2.0, 7.0], [9.68, 9.05, 2.88], [4.7, 6.21, 3.7], [4.55, 6.72, 8.68], [8.47, 8.14, 6.74], [1.56, 5.21, 2.87], [7.66, 10.42, 1.96], [7.2, 5.88, 5.41], [6.49, 3.6, 0.59], [8.41, 0.13, 9.48], [9.85, 1.72, 6.38], [0.58, 4.07, 5.48], [0.03, 1.51, 11.09], [3.1, 3.23, 8.45], [6.76, 8.05, 1.93], [1.71, 0.25, 2.93], [11.05, 4.7, 10.27], [9.85, 0.56, 2.27], [4.01, 3.29, 1.91], [5.03, 7.7, 6.48], [10.16, 10.15, 4.98], [0.61, 7.57, 10.89], [1.49, 5.85, 7.97], [4.69, 9.59, 2.1], [10.13, 7.5, 9.12], [9.63, 4.92, 7.06], [1.77, 2.4, 1.27], [5.89, 3.37, 4.36], [6.5, 8.94, 4.33], [10.4, 6.67, 4.48], [9.88, 9.94, 11.02], [0.89, 7.26, 1.87], [10.18, 3.72, 1.56], [0.71, 2.74, 8.14], [2.23, 9.08, 2.58], [9.37, 6.77, 0.95], [0.74, 11.08, 6.21], [3.22, 3.19, 10.76], [10.56, 11.05, 8.71], [8.9, 3.65, 4.43], [1.18, 9.51, 9.63], [8.06, 2.27, 1.73]]}}, "density": {"method": "It's an input.", "g_per_cm3": 2.47}, "pressure": {"method": "The static pressure at that density, in r²SCAN+rVV10 by our DFT code.", "known_error": "It was within 1.5 GPa of VASP's in 19 films. It depends on the quench, and isn't a prediction of a deposited film's stress.", "gpa": -6.0}, "thermal_conductivity": {"method": "Calculated by the harmonic theory of Allen and Feldman, in r²SCAN+rVV10 without spin, by our plane-wave PAW DFT code. That relaxed the cell's atoms again at its volume, to 0.003 eV/Å, and found its force constants by perturbation theory, at 500 eV and the k-point (¼, ¼, ¼). They were interpolated to 4×4×4 wavevectors. The long-ranged forces of the Born charges are left out in this cell, where the filled and empty levels at that k-point, which may be a defect's, lie within 0.5 eV, and the levels there are smeared by 0.05 eV. A mode's diffusivity sums its couplings to the others by the heat flux, and we gave that sum's delta function a Gaussian's standard deviation of 1.5 meV, which is four spacings of the lower half of the modes. The modes have Bose–Einstein statistics, and the structure is frozen at every temperature. Anharmonicity, the long free paths of sound waves, any electrons' heat and a film's interfaces are left out.", "known_error": "It failed its check, and can read far too low. For 17 films of silicon nitride, silicon and carbon at room temperature, it gave a median 0.7 of the measured value, and 0.4 to 1.0 for eight in ten. It told them apart no better than one constant does. Hydrogenated silicon came out at a third of the measured value, and a bulk diamond-like carbon at under a tenth. Three carbon films read 0.8 to 1.5 at room temperature, and 0.4 to 0.9 at 100 K.", "cautions": ["Some of these results are doubtful; see the notes after them."], "at_300_k_w_per_m_k": 0.926, "along_x_y_and_z_at_300_k_w_per_m_k": [0.938, 1.07, 0.765], "by_temperature_w_per_m_k": {"100 K": 0.412, "150 K": 0.628, "200 K": 0.771, "250 K": 0.864, "300 K": 0.926, "400 K": 1.0, "500 K": 1.04, "600 K": 1.06}, "notes_on_the_results": {"cautions": ["In this cell, halving or doubling the Gaussian changes the value at 100 K by 15%."]}}, "notes_on_the_results": {"remarks": ["1 of the 6 melts ended with crystallites or stacked layers, and is left out.", "The cells that count have small voids, as 2% of their volume lies over 2.5 Å from any atom."]}, "run_times": ["r²SCAN+rVV10 relaxation, perturbation theory and Allen–Feldman sums in our DFT code (100 atoms): 447 s on 16 vCPUs (AMD EPYC)."]}